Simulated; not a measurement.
{"formula": "La", "space_group": "P6_3/mmc", "property": "the elastic constants, and the bulk, shear and Young's moduli", "method": {"name": "small strains, starting from the crystal as relaxed in RPBE", "program": "our DFT code", "run_in": "RPBE", "as_run": ["Our DFT code strained the relaxed crystal, in RPBE."], "in_general": "The cell is strained slightly along each independent direction, its atoms are relaxed, and the elastic constants are read from the stresses, in the ground state's own method and magnetic order. The moduli are Hill's means for a dense polycrystal at 0 K. They say how a perfect crystal gives at first, and nothing of when it yields or breaks. Our DFT code, VASP or ABINIT gives the forces and stresses, and our own scripts fit the constants to them. Outside our DFT code they also relax the atoms, and they correct VASP's stress for its cutoff."}, "notes": ["Our DFT code strained the relaxed crystal, in RPBE."], "structure": {"cell": {"a": 3.832, "c": 12.306}, "sites": [["La", "2a", 0, 0, 0], ["La", "2c", "1/3", "2/3", 0.25]], "relaxed_in": "RPBE", "starting_structure": "a measured one from the Crystallography Open Database"}, "values": {"bulk_modulus_in_GPa": 23, "shear_modulus_in_GPa": 14, "Young's_modulus_in_GPa": 36}, "notes_on_the_results": {"notes": ["Elastic constants in GPa (atoms relaxed under strains of about 2%, x along a and y in the plane of a and b): C₁₁ = 44.1, C₁₂ = 16.1, C₁₃ = 10.6, C₃₃ = 47.5, C₄₄ = 13.2.", "A polycrystal, by Hill's mean: bulk modulus 23.4 GPa, shear modulus 14.5 GPa, Young's modulus 36.0 GPa, Poisson's ratio 0.24."]}, "run_times": {"this_calculation": ["Our DFT code, RPBE relaxation in a fixed cell for the elastic constants, 4 runs (4 atoms, 2,166 k-points): from 4 s (1 step) to 33 s (3 steps) on 16 vCPUs, summing to 66 s."]}}